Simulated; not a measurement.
{"formula": "V6W2Al", "space_group": "C2/m", "property": "relaxed structure and formation energy", "method": {"name": "r²SCAN", "program": "dft", "known_error": "On magnetic metals in our tests, it missed measured formation enthalpies by 0.08 eV per atom and volumes by 2% on average. Its competing phases and elements may have used any of our builds. Put on one zero, their energies agreed within 0.13 meV per atom in nine of ten, but about one magnetic run in fifty ended in another state."}, "notes": ["A learned potential took the relaxation's first steps, and DFT finished it. No distortion of lower symmetry was looked for, except any that an order of spins or orbitals brings, so the crystal may be unstable against one.", "The values with spin–orbit coupling rest on a further run, with no atom moved and the spins started along c. All the others leave it out.", "The hull is built from a list of measured and predicted phases of these elements, in the same method. Most of those were relaxed by a learned potential and then loosely by DFT, which in a few left the potential's cell as it was.", "In our tests the cohesive energies of 22 transition metals missed by 0.4 eV per atom on average, and a compound carries its elements' errors in proportion.", "The states at the Fermi level are averaged over about 0.1 eV.", "A label such as V1 counts that element's sites, in the structure's order.", "The formation energy is relative to bcc V, bcc W and fcc Al.", "Our list of phases has no other structure of this formula, so none was compared."], "caution": "Some of these results are doubtful; see the notes after them.", "structure": {"cell": {"a": 12.439, "b": 4.333, "c": 5.015, "beta": 110.42}, "sites": [["V", "4i", 0.2264, 0, 0.1127], ["V", "4i", 0.337, 0, 0.6727], ["V", "4i", 0.4422, 0, 0.2322], ["W", "4i", 0.1144, 0, 0.564], ["Al", "2a", 0, 0, 0]], "relaxed_in": "r²SCAN", "before_relaxation": {"source": "a calculated one from the Alexandria database", "space_group": "C2/m", "cell": {"a": 12.508, "b": 4.35, "c": 5.046, "beta": 110.31}, "sites": [["V", "4i", 0.2264, 0, 0.112], ["V", "4i", 0.3369, 0, 0.673], ["V", "4i", 0.4418, 0, 0.2307], ["W", "4i", 0.1142, 0, 0.5638], ["Al", "2a", 0, 0, 0]]}}, "values": {"formation_energy_eV_per_atom": -0.069, "energy_above_hull_meV_per_atom": 93, "cohesive_energy_eV_per_atom": 5.35, "band_gap_eV": 0.0, "states_at_fermi_level_per_eV_per_atom": 1.0, "unenhanced_sommerfeld_coefficient_mJ_per_K2_per_mol_of_atoms": 2.36, "density_g_per_cm3": 9.18, "volume_Å3_per_atom": 14.07, "magnetic_order": "antiferromagnetic", "kind_of_order_is_decided_in_this_method": false, "net_moment_μB_per_formula_unit": 0.0, "formation_energy_with_spin_orbit_eV_per_atom": -0.063, "band_gap_with_spin_orbit_eV": 0.0, "states_at_fermi_level_with_spin_orbit_per_eV_per_atom": 1.02, "dimensions_of_bonding": 3, "is_polar": false, "nearest_neighbours_Å": {"V–V": 2.54, "V–W": 2.6, "V–Al": 2.67}, "neighbours": {"V1": "9 V at 2.54 to 3.09 Å, 4 W (1 at 2.61, 2 at 3.00 and 1 at 3.04 Å) and 1 Al at 2.67 Å", "V2": "9 V at 2.62 to 3.13 Å, 3 W (1 at 2.63 and 2 at 2.64 Å) and 2 Al at 3.03 Å", "V3": "8 V at 2.54 to 3.14 Å, 4 W (2 at 2.60 and 2 at 3.09 Å) and 2 Al at 2.67 Å", "W": "11 V (6 at 2.60 to 2.64 and 5 at 3.00 to 3.09 Å), 2 Al at 2.69 and 3.00 Å and 1 W at 2.69 Å", "Al": "10 V (6 at 2.67 and 4 at 3.03 Å) and 4 W (2 at 2.69 and 2 at 3.00 Å)"}, "lowest_mixture_of_other_formulas": [{"formula": "V3Al", "space_group": "Fm-3m", "share_of_atoms": 0.444, "formation_energy_eV_per_atom": -0.278, "structure_is_from": "our own calculations"}, {"formula": "V2W", "space_group": "P-3m1", "share_of_atoms": 0.333, "formation_energy_eV_per_atom": -0.06, "structure_is_from": "Alexandria"}, {"formula": "VW", "space_group": "Imma", "share_of_atoms": 0.222, "formation_energy_eV_per_atom": -0.083, "structure_is_from": "OQMD"}], "energy_above_that_mixture_meV_per_atom": 93}, "notes_on_the_results": {"notes": ["The magnetic order is undecided, since the lowest states are too close to rank with confidence. DFT often gives a metal weak moments that the real one lacks, so this one's may not be real."]}, "run_times": {"relaxation_and_ground_state": ["The learned potential PET-OMat, first guess at the structure, which DFT may not use (9 atoms): 11 s on 4 vCPUs (AMD EPYC).", "r²SCAN single point, 10 runs (9 atoms): from 12 s (256 k-points, light settings) to 85 s (256 k-points, spin-polarised, light settings) on 4 vCPUs (AMD EPYC), summing to 6.5 min.", "r²SCAN single point, 3 runs: from 12 s (9 atoms, 800 k-points) to 45 s (9 atoms, 800 k-points, spin-polarised) on 16 vCPUs (AMD EPYC), summing to 79 s.", "r²SCAN relaxation, 2 runs (9 atoms, 320 k-points, spin-polarised, 6 steps): 25 to 27 s each on 16 vCPUs (AMD EPYC).", "r²SCAN single point with band energies (9 atoms, 800 k-points, bands at 468 k-points, spin-polarised): 55 s on 16 vCPUs (AMD EPYC).", "r²SCAN single point with density of states, 2 runs (9 atoms, 147 k-points, 1,176-point k-mesh for the density of states, spin-polarised): 26 to 30 s each on 16 vCPUs (AMD EPYC).", "r²SCAN+SOC single point with density of states (9 atoms, 147 k-points, 1,176-point k-mesh for the density of states): 2.4 min on 16 vCPUs (AMD EPYC).", "Together these used 2.2 vCPU-hours."]}}